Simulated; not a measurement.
{"formula": "Ag2CuPO4", "space_group": "P1", "property": "orbital make-up of the electronic states", "method": {"name": "r²SCAN, with Löwdin's projections of the states", "program": "our DFT code", "known_error": "In our tests on 61 crystals, our DFT code and VASP agreed within 0.05 eV on a centre and 1 point on a share nine times in ten, but another choice of orbitals often changes a share by 10 to 60% of itself, and typically moves a centre by 0.1 eV, or by 0.3 for an early metal's d and 0.7 for a metal's p."}, "notes": ["Our DFT code projects the states on free atoms' orbitals, made orthogonal by Löwdin's method, and our own script averages over energy, so counts and shares are approximate.", "A shell's centre is the mean energy of the middle 80% of its filled states, over all its element's atoms, and its marks are the means around their 10% and 90% points. Its count includes its share of the bonds, so a formally empty shell has one too.", "What a shell has below the lowest energy that is counted, as in the 2s bands of N, O and F, is left out, so its count can be short.", "Energies are from the valence-band top, and states are counted down to −12 eV. A shell may have gaps between its marks, so its centre is a mean and needn't be a level. Weight in a distant band can pull a mark far out, and the centre too.", "The shares of the highest filled and the lowest empty state are means over any states that are degenerate with them. Those within 0.3 eV can differ, since a flatter band nearby can outweigh that state.", "The remaining notes are on the crystal's structure and ground state.", "r²SCAN binds monovalent Cu in oxides too weakly against divalent Cu and the metal, by about 0.1 eV for each Cu atom in our test against measurement. So it makes Cu₂O unstable against CuO and Cu, though the real one is stable.", "r²SCAN puts Cu's and Ag's filled d levels too high, so such a compound's gap is typically 0.8 to 1.5 eV too narrow, and can close."], "caution": "Some of these results are doubtful; see the notes after them.", "values": {"filled_shells": {"Ag 4d": {"electrons_per_atom": 9.9, "centre_eV": -2.91, "lower_mark_eV": -4.5, "upper_mark_eV": -1.8}, "Cu 3d": {"electrons_per_atom": 9.6, "centre_eV": -1.24, "lower_mark_eV": -3.7, "upper_mark_eV": -0.5}, "P 3p": {"electrons_per_atom": 1.1, "centre_eV": -6.98, "lower_mark_eV": -7.8, "upper_mark_eV": -3.5}, "O 2p": {"electrons_per_atom": 5.1, "centre_eV": -4.83, "lower_mark_eV": -8.0, "upper_mark_eV": -1.6}}, "shares_within_0.3_eV_of_the_valence_band_top_percent": {"Cu 3d": 52, "O 2p": 27, "Ag 4d": 12, "the rest": 9}, "shares_within_0.3_eV_of_the_conduction_band_bottom_percent": {"Cu 3d": 33, "O 2p": 11, "Ag 4d": 2, "P 3p": 1, "the rest": 54}, "shares_of_the_highest_filled_state_percent": {"Cu 3d": 52, "O 2p": 31, "Ag 4d": 11, "the rest": 6}, "shares_of_the_lowest_empty_state_percent": {"Cu 3d": 42, "O 2p": 9, "Ag 4d": 2, "P 3p": 1, "the rest": 45}}, "structure": {"cell": {"a": 4.943, "b": 4.941, "c": 5.217, "alpha": 63.92, "beta": 63.77, "gamma": 84.57}, "sites": [["Ag", "1a", 0, 0, 0], ["Ag", "1a", 0.2493, 0.817, 0.4754], ["Cu", "1a", 0.3914, 0.6081, 0.032], ["P", "1a", 0.6972, 0.2441, 0.5153], ["O", "1a", 0.0062, 0.4254, 0.3734], ["O", "1a", 0.4409, 0.3694, 0.7192], ["O", "1a", 0.6313, 0.2416, 0.2531], ["O", "1a", 0.7284, 0.9109, 0.7309]], "relaxed_in": "r²SCAN", "starting_structure": "a calculated one from the Alexandria database"}, "ground_state": {"method": "r²SCAN", "program": "our DFT code", "energy_above_hull_meV_per_atom": 67, "magnetic_order": "none"}, "notes_on_the_results": {"notes": ["The rest of the states lies in shells that aren't named, such as most elements' outer s, or in no orbital, as between the atoms. At the conduction-band bottom it is so large that the named shells are a poor description. Most metals' empty p shells aren't projected on, so their neighbours' counts and shares take in part of that weight."]}, "run_times": {"this_property": ["Our DFT code, r²SCAN single point with density of states (8 atoms, 7×7×7 k-mesh, 13×13×13 k-mesh for the density of states): 52 s on 16 vCPUs (AMD EPYC)."]}}